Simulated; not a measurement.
{"formula": "TiPt5As", "space_group": "P4/mmm", "property": "orbital make-up of the electronic states", "method": {"name": "r²SCAN, with Löwdin's projections of the states", "program": "our DFT code", "known_error": "In our tests on 61 crystals, our DFT code and VASP agreed within 0.05 eV on a centre and 1 point on a share nine times in ten, but another choice of orbitals often changes a share by 10 to 60% of itself, and typically moves a centre by 0.1 eV, or by 0.3 for an early metal's d and 0.7 for a metal's p."}, "notes": ["Our DFT code projects the states on free atoms' orbitals, made orthogonal by Löwdin's method, and our own script averages over energy, so counts and shares are approximate.", "A shell's centre is the mean energy of the middle 80% of its filled states, over all its element's atoms, and its marks are the means around their 10% and 90% points. Its count includes its share of the bonds, so a formally empty shell has one too.", "Energies are from the Fermi level, and states are counted down to −12 eV, or −17 for Ti 3d, As 4s and As 4p. A shell may have gaps between its marks, so its centre is a mean and needn't be a level. Weight in a distant band can pull a mark far out, and the centre too.", "Densities of states are of both spins, and are converged to about 5%, except beside narrow peaks and in dips. Those at the Fermi level are averaged over about 0.1 eV, so beside a steep edge they take in its tail.", "The rest of the states lies in shells that aren't named, such as most elements' outer s, or in no orbital, as between the atoms. Most metals' empty p shells aren't projected on, so their neighbours' counts and shares take in part of that weight.", "These states are calculated without spin–orbit coupling, which would split Pt 5d."], "caution": "The crystal's structure or ground state is in some doubt; see the notes after the results.", "values": {"filled_shells": {"Ti 3d": {"electrons_per_atom": 2.7, "centre_eV": -3.6, "lower_mark_eV": -6.4, "upper_mark_eV": -0.8}, "Pt 5d": {"electrons_per_atom": 8.9, "centre_eV": -4.17, "lower_mark_eV": -6.5, "upper_mark_eV": -1.9}, "As 4s": {"electrons_per_atom": 1.7, "centre_eV": -12.78, "lower_mark_eV": -14.1, "upper_mark_eV": -4.1}, "As 4p": {"electrons_per_atom": 3.5, "centre_eV": -5.84, "lower_mark_eV": -8.3, "upper_mark_eV": -1.9}}, "states_at_the_fermi_level_per_eV_per_atom": 0.67, "mean_states_per_eV_per_atom_in_ranges_from_the_fermi_level": {"−1.5 to 0 eV": 0.38, "−0.3 to 0 eV": 0.39, "0 to 0.3 eV": 0.88, "0 to 1.5 eV": 1.03}, "shares_at_the_fermi_level_percent": {"Pt 5d": 43, "Ti 3d": 28, "As 4p": 6, "As 4s": 3, "the rest": 19}, "states_at_the_fermi_level_per_eV_per_atom_of_its_element": {"Ti 3d": 1.31, "Pt 5d": 0.41, "As 4s": 0.15, "As 4p": 0.3}}, "structure": {"cell": {"a": 3.95, "c": 7.156}, "sites": [["Ti", "1a", 0, 0, 0], ["Pt", "1c", 0.5, 0.5, 0], ["Pt", "4i", 0, 0.5, 0.2704], ["As", "1d", 0.5, 0.5, 0.5]], "relaxed_in": "r²SCAN", "starting_structure": "a calculated one from the Alexandria database"}, "ground_state": {"method": "r²SCAN", "program": "our DFT code", "energy_above_hull_meV_per_atom": 48, "magnetic_order": "antiferromagnetic", "kind_of_order_is_decided_in_this_method": false}, "notes_on_the_results": {"notes": ["Within 1.5 eV of the Fermi level the density of states, per eV and atom and averaged over about 0.1 eV, is highest (1.30) at +0.95 eV. Within 1.5 eV of the Fermi level it is lowest (0.17) at −0.40 eV.", "The remaining notes are on the crystal's structure and ground state.", "The magnetic order is undecided, since the lowest states are too close to rank with confidence. Only some starts reach its moments, and DFT often gives such a metal moments that the real one lacks, so this one's may not be real.", "Spin–orbit coupling takes the ground state's largest spin moment from 0.16 to 0.03 μB."]}, "run_times": {"this_property": ["Our DFT code, r²SCAN single point with density of states (14 atoms, 7×7×7 k-mesh, 13×13×13 k-mesh for the density of states, spin-polarised): 2.1 min on 16 vCPUs (AMD EPYC)."]}}